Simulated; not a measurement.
{"formula": "ErPO4", "space_group": "I4_1/amd", "property": "relaxed structure and ground state", "method": {"name": "PBE0", "program": "our DFT code", "in_general": "The crystal is relaxed with density functional theory in our DFT code, a plane-wave PAW code, using PBE0, a hybrid functional with a quarter of exact exchange, with spin. DFT starts from a learned potential's guess (PET-MAD or PET-OMat) where that lies near the starting structure, and from the starting structure too where the guess goes far. A few collinear magnetic orders are tried wherever a moment survives, and the relaxation keeps the starting symmetry unless such an order lowers it. All this is at 0 K, for perfectly ordered crystals, without zero-point energy, spin–orbit coupling, a Hubbard U or long-range dispersion forces. Here r²SCAN relaxes each crystal first and searches its magnetic orders. PBE0 then relaxes it again on a coarser k-mesh, and its energy is corrected to the usual mesh by the change that r²SCAN shows between the two. In HSE06, where we tested it, that leaves an error of about 2 meV per atom in an insulator, and up to 20 in a metal. Where both functionals give a crystal no moments and a gap of over 0.15 eV, and r²SCAN shows that the coarser mesh displaces its structure, that is corrected in the same way.", "caveats": ["Holding 4f in the core can leave false steps in formation energy against La and Lu, which keep it in the valence. We haven't measured them in PBE0. A frozen 4f shell overstates the lanthanides' contraction. In our r²SCAN tests against measured cells, insulators' volumes were typically 2% too large with Pr or Nd and 1 to 2% too small with Dy to Tm, against 0.5% too large with Y, La or Lu.", "Our PAW files hold the 4f electrons of Er in the core, as those of a trivalent ion, so its 4f moments and levels are left out unless a method treats that shell by name."]}, "notes": ["Er is calculated as trivalent, with its 4f electrons held in the core, so their moment and levels are left out. Its PAW file is pslibrary's, regenerated by Quantum ESPRESSO 7.5's atomic code with an added f projector that was set by agreement with VASP.", "Holding 4f in the core can leave false steps in formation energy against La and Lu, which keep it in the valence. We haven't measured them in PBE0. A frozen 4f shell overstates the lanthanides' contraction. In our r²SCAN tests against measured cells, insulators' volumes were typically 2% too large with Pr or Nd and 1 to 2% too small with Dy to Tm, against 0.5% too large with Y, La or Lu."], "values": {"volume_Å3_per_atom": 11.67, "density_g_per_cm3": 6.22, "band_gap_eV": 8.84, "least_direct_gap_eV": 8.84, "magnetic_order_without_4f_moments": "none"}, "structure": {"origin_choice": 2, "cell": {"a": 6.852, "c": 5.963}, "sites": [["Er", "4a", 0, 0.75, 0.125], ["P", "4b", 0, 0.25, 0.375], ["O", "16h", 0, 0.0749, 0.2137]], "relaxed_in": "PBE0", "starting_structure": "a measured one from the Crystallography Open Database", "before_relaxation": {"space_group": "I4_1/amd", "origin_choice": 2, "cell": {"a": 6.851, "c": 5.997}, "sites": [["Er", "4a", 0, 0.75, 0.125], ["P", "4b", 0, 0.25, 0.375], ["O", "16h", 0, 0.0743, 0.216]]}}, "measured": ["Measured at an unlisted temperature: a = 6.851 Å and c = 5.997 Å (Ni et al., American Mineralogist 80, 21, 1995; COD 9001658). The relaxed volume is 0.5% smaller. In the measured cell, the relaxed fractional coordinates put every atom within 0.02 Å of its measured place."], "notes_on_the_results": {"notes": ["Relaxed ErPO₄: space group I4_1/amd, 12 atoms in the primitive cell, 11.67 Å³ per atom, 6.22 g/cm³", "Neighbours: Er has 8 O (4 at 2.29 and 4 at 2.35 Å) [distorted ErO₈ triangular dodecahedron]. P has 4 O at 1.54 Å. O has 1 P at 1.54 Å and 2 Er at 2.29 and 2.35 Å. The shortest Er–Er distance is 3.74 Å.", "Formation energy: −3.220 eV per atom, from hcp Er (space group P6_3/mmc), black P (space group Cmce; measured enthalpies usually start from red P or else from white P, which lies higher) and O₂ molecules.", "Magnetism: no moments. Er's 4f moment is left out, since its 4f electrons are held in the core.", "r²SCAN had relaxed the crystal to 11.62 Å³ per atom.", "Band gap (PBE0): 8.84 eV, direct, at Γ. On this structure r²SCAN's gap is 6.94 eV, and direct."]}, "run_times": {"this_calculation": ["Our DFT code, r²SCAN single point, 4 runs (12 atoms): from 6 s (4×4×4 k-mesh, spin-polarised) to 10 s (256 k-points) on 4 vCPUs (Intel Xeon), summing to 31 s.", "Our DFT code, r²SCAN relaxation (12 atoms, 4×4×4 k-mesh, 6 steps): 11 s on 4 vCPUs (Intel Xeon).", "Our DFT code, PBE0 relaxation (12 atoms, 3×3×3 k-mesh, 5 steps): 81 s on 16 vCPUs (Intel Xeon).", "Our DFT code, r²SCAN single point with band energies, 2 runs (12 atoms, 4×4×4 k-mesh): 7 s (bands at 3 k-points) and 12 s (bands at 50 k-points) on 4 vCPUs (Intel Xeon).", "Our DFT code, PBE0 single point with band energies (12 atoms, 32 k-points, bands at 1 k-point): 12 s on 16 vCPUs (Intel Xeon).", "Together these used 29 vCPU-minutes."]}}